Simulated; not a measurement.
{"fragment": "cyclo[CCHCHCHCH]", "formula": "C5H4", "face": "Ti₅Si₃(0001)", "about": "Part of a network of reactions for the thermal atomic layer deposition of Ti5Si3 on itself. The slab was cut from the crystal at rev-vdW-DF2's lattice (a = 7.444, c = 5.105 Å), and is 7.7 Å thick, with its lowest 53% of atoms held and Si and Ti outermost. In rev-vdW-DF2 it had the lowest surface energy of 13 endings of 3 low-index faces that aren't polar, each in its smallest cell, at chemical potentials midway between those of the film's equilibria with its two neighbouring solids. It's a magnet in rev-vdW-DF2, with up to 0.3 μB on an atom, and the learned potentials that proposed its structures take no spin. In rev-vdW-DF2's tests of this slab with Cl, CO and an adatom, a finer k-mesh than the energies' moved an energy of adsorption by up to 0.005 eV (0.2%), and more held layers by 0.08 eV (3.8%), where the percentages are of those energies' mean size. The moments lie in the slab's held underside, and the calculated crystal has none. They vary by a few μB a cell with the method and the k-mesh, at little cost in energy. r²SCAN+rVV10 would make the clean slab a stronger magnet, and 10 meV an atom lower than without spin, but that state isn't used.", "method": "Plane-wave PAW DFT. rev-vdW-DF2 made the structures and vibrations, from starts that learned potentials proposed, and r²SCAN+rVV10, optB88-vdW and RPBE are single points on those structures. optB88-vdW is close kin to rev-vdW-DF2, so their agreement shows little, and RPBE has no dispersion, so it binds large fragments too weakly. A star marks what is adsorbed. Each fragment is alone in its cell on a clean face, where a film that grows is crowded and rough. Energies are electronic, with no zero-point energy unless they say so. The slab is Ti54Si36, with its lowest 48 atoms held, in a cell of 1.44 nm² by 25 Å, with a dipole correction. Its k-mesh is 2×2 shifted for structures and 3×3 shifted for energies, which are extrapolated from a Gaussian smearing of 0.2 eV. Each energy had a search for lower electronic states. rev-vdW-DF2's also tested for a magnet, and the other methods have spin only where it found one. Free molecules and solids were relaxed in rev-vdW-DF2 too, in cells and meshes of their own, and each method has one cutoff for them and the slab. Atoms count as bonded within 1.22 times the sum of their covalent radii plus 0.1 Å, and hollows of different stacking aren't told apart. Wavenumbers are with the slab held still, so by the reduced mass the stretch of a bond to one of its atoms is too low, by up to about half where that atom is much the lighter.", "search": "The learned potential PET-MAD relaxed 112 starts, which were made by docking it at random sites. It then tried 96 changes to the lowest. Another learned potential relaxed 144 more starts. DFT relaxed 4 of the proposed structures.", "known_errors": ["Against 9 binding energies of H, O and small molecules on Ru, Rh and Ir, derived from measurements, the mean absolute error was 0.33 eV (29% of the mean size) in rev-vdW-DF2, 0.49 (43%) in r²SCAN+rVV10, 0.33 (29%) in optB88-vdW and 0.29 (25%) in RPBE. In rev-vdW-DF2, all of them were too strong. RPBE's error is mostly that of NH₃ and two alkanes, which it binds too weakly or not at all. In rev-vdW-DF2, 7 differences between them of over 0.2 eV (0.61 on average) were 25% off, and 100% had the right sign. So rev-vdW-DF2 missed our pass mark (0.2 eV and 25%, with differences under 50% off and 85% right in sign). Trends between faces are barely tested. No measured case had a halogen, a precursor or a large ligand, or was on Mo or a compound.", "A random 75 early fragments were searched again, about three times as hard and from another seed. In rev-vdW-DF2 that found a state over 0.1 eV lower (3% of a mean formation energy) in 6 of them, by at most 0.8 eV. The larger ones among them had had about 50 to 65 starts on PET-MAD, where later ones have 112."], "formation_energy_eV": {"reaction": "5 CH4(g) → cyclo[CCHCHCHCH]* + 8 H2(g)", "rev-vdW-DF2": 4.15, "r²SCAN+rVV10": 4.87, "optB88-vdW": 4.26, "RPBE": 5.99, "range": "1.84 eV, 38% of their mean size (0.72 eV without RPBE)", "signs": "agree"}, "in_rev-vdW-DF2": {"bonded": "C to 3 Ti; C to 2 Ti (×2); C to 1 Ti (×2)", "bonds_to_the_slab_Å": {"C1–Ti(s)": [2.2, 2.2, 2.29], "C2–Ti(s)": [2.35, 2.44], "C4–Ti(s)": [2.4], "C6–Ti(s)": [2.4], "C8–Ti(s)": [2.35, 2.44]}, "own_bonds_Å": {"C1–C2": 1.45, "C2–H3": 1.1, "C2–C4": 1.43, "C4–H5": 1.09, "C4–C6": 1.41, "C6–H7": 1.09, "C1–C8": 1.45, "C6–C8": 1.43, "C8–H9": 1.1}, "bader_charge_e": -1.2, "bader_charges_e": {"C1": -0.68, "C2": -0.27, "H3": 0.05, "C4": -0.11, "H5": 0.07, "C6": -0.11, "H7": 0.07, "C8": -0.27, "H9": 0.05}, "work_function_eV": {"clean": 4.54, "with_it": 4.17}, "d_band_centre_of_the_bonded_atoms_when_clean_eV": 0.95, "moment_of_the_cell_μB": {"clean": 2.07, "with_it": 2.8}, "largest_move_of_a_slab_atom_Å": 0.34, "wavenumbers_cm-1": "93 152 169 249 286 322 542 591 707 729 772 803 821 850 968 1006 1048 1072 1148 1267 1296 1340 1399 2941 2945 3134 3147", "poses_and_their_eV_above_it_on_the_structures_mesh": [["C to 3 Ti; C to 2 Ti (×2); C to 1 Ti (×2)", 0.0], ["C to 2 Ti (×2); H to 1 Ti; C to 1 Ti (×3)", 0.1], ["C to 1 Si and 2 Ti; C to 1 Ti (×3); C to 3 Ti; H to 1 Ti", 0.16], ["C to 3 Ti; C to 1 Ti (×2)", 0.37]], "structure_Å": "C1 0.00 0.00 1.26; C2 1.15 -0.74 1.74; H3 2.18 -0.36 1.81; C4 0.71 -1.93 2.41; H5 1.36 -2.69 2.85; C6 -0.70 -1.93 2.41; H7 -1.34 -2.69 2.85; C8 -1.15 -0.74 1.74; H9 -2.18 -0.36 1.82; Ti(s) 0.00 -1.98 0.11; Ti(s) -1.49 0.69 -0.20; Ti(s) 1.49 0.69 -0.20"}, "doubts": ["Some of these results are doubtful; see the notes after them."], "notes_on_the_results": {"doubts": ["It has no spin in r²SCAN+rVV10, which would make the slab a stronger magnet. Its energy includes rev-vdW-DF2's change with spin less the clean slab's, of -0.02 eV.", "It had the program's warning on its electronic state: unconfirmed state."]}, "run_times": ["a search for a fragment's poses with the learned potential PET-MAD (99 atoms): 854 s on 16 vCPUs (Intel Xeon).", "relaxations with a learned potential, and not DFT (99 atoms): 30 s on one shared H100.", "rev-vdW-DF2 relaxation of a slab, 5 runs (90 to 99 atoms): 360 to 1,616 s each on 16 vCPUs (AMD EPYC, Intel Xeon).", "rev-vdW-DF2 single point on a slab, with a search for lower electronic states, 6 runs (90 to 99 atoms): 38 to 9,352 s each on 16 vCPUs (AMD EPYC, Intel Xeon).", "r²SCAN+rVV10 single point on a slab, with a search for lower electronic states, 2 runs (90 to 99 atoms): 178 to 334 s each on 16 vCPUs (AMD EPYC, Intel Xeon).", "optB88-vdW single point on a slab, with a search for lower electronic states, 2 runs (90 to 99 atoms): 789 to 889 s each on 16 vCPUs (AMD EPYC).", "RPBE single point on a slab, with a search for lower electronic states, 2 runs (90 to 99 atoms): 1,175 to 2,102 s each on 16 vCPUs (AMD EPYC, Intel Xeon).", "rev-vdW-DF2 force constants of an adsorbate by finite differences in the DFT code, 2 runs (99 atoms): 2,033 to 2,067 s each on 16 vCPUs (Intel Xeon)."]}